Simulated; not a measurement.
{"formula": "C26H18Br2N2Ni", "space_group": "P-1", "property": "spin–orbit splittings at the band edges", "method": {"name": "r²SCAN with spin–orbit coupling", "program": "dft", "known_error": "In our tests on 11 semiconductors with no atom heavier than tellurium, r²SCAN's split-off energies were typically 5% under the measured ones (in Carrier and Wei, arXiv:cond-mat/0403409), while its gaps are usually too narrow, and its spin splittings have had only one test against measurement (Sakano et al., arXiv:1205.3005)."}, "notes": ["The bands, and so the gap, were made self-consistent with spin–orbit coupling, with no atom moved.", "The crystal has an inversion, which with time reversal keeps every level twofold, so no band's spins are split.", "Coordinates of k are in the reciprocal axes of the conventional cell.", "The remaining notes are on the crystal's structure and ground state.", "In a crystal of molecules, the gap in r²SCAN+rVV10 was typically 35 to 45% narrower than by G₀W₀ in our tests."], "values": {"r²SCAN_gap_without_the_coupling_eV": 2.12, "r²SCAN_gap_with_the_coupling_eV": 2.09, "valence_top_at": "near k = (−0.25, 0.17, 0.33)", "conduction_bottom_at": "zone-boundary point k = (0, 0, 0.5)", "valence_spin_splitting_meV": 0, "valence_spin_splitting_coefficient_α_eV_Å": 0, "conduction_spin_splitting_meV": 0, "conduction_spin_splitting_coefficient_α_eV_Å": 0}, "structure": {"cell": {"a": 8.416, "b": 8.728, "c": 9.369, "alpha": 66.41, "beta": 71.68, "gamma": 59.61}, "sites": [["N", "2i", 0.1699, 0.143, 0.6768], ["H", "2i", 0.0572, 0.8865, 0.6438], ["H", "2i", 0.0991, 0.7105, 0.9222], ["H", "2i", 0.1588, 0.7194, 0.4472], ["H", "2i", 0.2472, 0.3663, 1.0034], ["H", "2i", 0.266, 0.0034, 0.4499], ["H", "2i", 0.3472, 0.1998, 0.8109], ["H", "2i", 0.4326, 0.5173, 0.3194], ["H", "2i", 0.425, 0.1073, 0.1834], ["H", "2i", 0.4909, 0.6364, 0.8798], ["Ni", "1a", 0, 0, 0], ["C", "2i", 0.1017, 0.0878, 0.8027], ["C", "2i", 0.123, 0.7357, 0.6792], ["C", "2i", 0.146, 0.6371, 0.8358], ["C", "2i", 0.1786, 0.6422, 0.5692], ["C", "2i", 0.2281, 0.4442, 0.8817], ["C", "2i", 0.2558, 0.4478, 0.6153], ["C", "2i", 0.2597, 0.2042, 0.5313], ["C", "2i", 0.2827, 0.3502, 0.7726], ["C", "2i", 0.3042, 0.3514, 0.4989], ["C", "2i", 0.3017, 0.117, 0.419], ["C", "2i", 0.3937, 0.4064, 0.3478], ["C", "2i", 0.3907, 0.1752, 0.2709], ["C", "2i", 0.4368, 0.32, 0.2356], ["Br", "2i", 0.2657, 0.9093, 0.0955]], "relaxed_in": "r²SCAN+rVV10", "starting_structure": "a measured one from the Crystallography Open Database"}, "ground_state": {"method": "r²SCAN+rVV10", "program": "dft", "energy_above_hull_meV_per_atom": 247, "magnetic_order": "none"}, "notes_on_the_results": {"notes": ["Without the coupling, neither edge is a threefold level that lies clear of the other bands, so no split-off energy is given."]}, "run_times": {"this_property": ["r²SCAN single point, 2 runs (49 atoms): 7 s (3×3×3 k-mesh) and 18 s (80 k-points) on 16 vCPUs (AMD EPYC).", "r²SCAN single point with band energies, 2 runs (49 atoms, 3×3×3 k-mesh): 10 s (bands at 22 k-points) and 23 s (bands at 97 k-points) on 16 vCPUs (AMD EPYC).", "r²SCAN+SOC single point with band energies (49 atoms, 3×3×3 k-mesh, with a search for the band edges over many further k-points): 24 s on 16 vCPUs (AMD EPYC).", "Together these used 22 vCPU-minutes."]}}